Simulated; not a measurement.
{"formula": "Ho2Au2In", "space_group": "P4/mbm", "property": "electron–phonon coupling and superconductivity", "method": {"name": "Harmonic phonons and their coupling to the electrons by linear response in r²SCAN, without spin–orbit coupling, and then the isotropic Eliashberg equations, with an assumed μ* of 0.13, the conventional value (arXiv:cond-mat/9604124), which we take at the phonons' root mean square energy", "program": "our DFT code", "known_error": "In our tests on 39 superconductors it gave 0.3 to 5.5 times the measured transition temperature, and typically 1.3 times, on 20 its λ was typically 1.5 times the value inferred from experiment, and a few metals that hardly superconduct, or don't, got transitions of up to 12 K, but no crystal in those tests has 4f moments."}, "notes": ["The mesh of phonons stands for a supercell 11 Å wide. The electrons' smearing of 0.4 eV, with which the phonons were calculated, can hide a weak charge-density wave. For the sums over the Fermi surface, the phonons and their coupling were interpolated onto a much denser mesh.", "The 4f moments of Ho, which would break the pairs and could remove any transition, are left out. Spin–orbit coupling is left out, which may matter with Au.", "Our own script gets the gap at 0 K, which is Δ and not 2Δ, from the isotropic transition by Mitrović's fit, the coherence length from that gap, and the penetration depth from λ and the plasma energy, as means over directions for a crystal without defects.", "The remaining notes are on the crystal's structure and ground state.", "Ho is calculated as trivalent, with its 4f electrons held in the core, so their moment and levels are left out. Its PAW file is pslibrary's, regenerated with an added f projector that was set by agreement with VASP.", "The ground state's values with spin–orbit coupling are our DFT code's without it, plus the changes that VASP finds in r²SCAN, since our DFT code can't add it with our PAW files that hold 4f electrons in the core."], "caution": "Some of these results are doubtful; see the notes after them.", "values": {"electron_phonon_coupling_lambda": 0.54, "lambda_by_the_element_that_moves": {"Ho": 0.2, "Au": 0.21, "In": 0.14}, "three_lowest_branches_share_of_lambda_percent": 30, "most_strongly_coupled_share_of_the_zone_that_gives_half_of_lambda_percent": 34, "superconducting_temperature_without_4f_moments_K": 0.74, "superconducting_temperature_at_other_mu_star_without_4f_moments_K": {"0.10": 1.2, "0.16": 0.41}, "superconducting_temperature_anisotropic_without_4f_moments_K": 1.0, "superconducting_temperature_by_mcmillans_formula_without_4f_moments_K": 0.88, "superconducting_temperature_by_allen_and_dynes_formula_without_4f_moments_K": 0.9, "superconducting_gap_without_4f_moments_meV": 0.11, "gap_spread_without_4f_moments_percent": 96, "london_penetration_depth_without_4f_moments_nm": 60, "coherence_length_without_4f_moments_nm": 580, "sommerfeld_coefficient_with_phonon_enhancement_mJ_per_K2_per_mol_of_formula_units": 11, "states_of_both_spins_at_fermi_level_per_eV_per_atom": 0.63, "plasma_energy_eV": 4.1, "root_mean_square_fermi_speed_1e6_m_per_s": 0.48, "coupling_weighted_logarithmic_mean_phonon_energy_meV": 7.1, "coupling_weighted_root_mean_square_phonon_energy_meV": 9.4, "lambda_times_mean_square_phonon_energy_meV2": 47, "phonon_energy_below_which_half_of_lambda_lies_meV": 7.9, "highest_phonon_energy_meV": 18}, "structure": {"cell": {"a": 7.884, "c": 3.678}, "sites": [["Ho", "4g", 0.1688, 0.6688, 0], ["Au", "4h", 0.3711, 0.8711, 0.5], ["In", "2b", 0, 0, 0.5]], "relaxed_in": "r²SCAN", "starting_structure": "a calculated one from the Materials Project"}, "ground_state": {"method": "r²SCAN", "program": "our DFT code", "energy_above_hull_meV_per_atom": 0, "magnetic_order_without_4f_moments": "none"}, "notes_on_the_results": {"notes": ["The density of states is averaged over much less than 0.1 eV, and a mean over that range differs from it.", "The anisotropic transition temperature is from equations that let the gap vary over the Fermi surface, and follow the density of states away from the Fermi level. At a quarter of that temperature, the middle 90% of the states at the Fermi level have gaps of 0.08 to 0.21 meV, a spread of 96% of their mean.", "With an eighth of the points on the mesh for the Fermi surface, λ comes out 1% higher, and the transition within 0.1 K. The full mesh's density of states is within 3% of the converged one. The phonons' own mesh wasn't refined. At q = (0, 0, 0.5), q = (0.5, 0, 0), q = (0.5, 0, 0.5) and q = (0.5, 0.5, 0.5) in the reciprocal axes of the cell that is given, where a distortion would double the primitive cell, the phonons are merely interpolated, so an instability there could be missed. Correcting the interpolated phonons on a finer mesh of k-points moves λ by an estimated 19%, so it is rougher than usual."]}, "run_times": {"this_property": ["Our DFT code, r²SCAN single point, 2 runs (10 atoms): 10 s (54 k-points) and 12 s (400 k-points) on 4 vCPUs.", "Our DFT code, r²SCAN relaxation (10 atoms, 160 k-points, 5 steps): 31 s on 4 vCPUs (Intel Xeon).", "Our DFT code, r²SCAN DFPT electron–phonon coupling with its ground state, Boltzmann resistivity and Eliashberg equations (10 atoms, 162 k-points, 6-point q-mesh, 3,072-point fine k- and q-mesh): 39 min on 60 vCPUs (AMD EPYC).", "Together these used 39 vCPU-hours."]}}